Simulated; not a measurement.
{"formula": "TaV2MoO6", "space_group": "R3", "property": "orbital make-up of the electronic states", "method": {"name": "r²SCAN+U (U = 1 eV on V and 2.7 eV on Mo), with Löwdin's projections of the states", "program": "our DFT code", "known_error": "In our tests on eleven compounds of Cr to Ni, VASP's U, which acts on other orbitals than our DFT code's, gave the d states 1 to 9 points more of the valence edge, in one made the lowest empty state another band's, and moved the d states' centre up by up to 0.4 eV and the anion's p down by up to 0.6 in the five where those were compared, while another choice of orbitals often changes a share by 10 to 60% of itself."}, "notes": ["Our DFT code projects the states on free atoms' orbitals, made orthogonal by Löwdin's method, and our own script averages over energy, so counts and shares are approximate.", "A shell's centre is the mean energy of the middle 80% of its filled states, over all its element's atoms, and its marks are the means around their 10% and 90% points. Its count includes its share of the bonds, so a formally empty shell has one too.", "What a shell has below the lowest energy that is counted, as in the 2s bands of N, O and F, is left out, so its count can be short.", "Energies are from the valence-band top, and states are counted down to −12 eV. A shell may have gaps between its marks, so its centre is a mean and needn't be a level. Weight in a distant band can pull a mark far out, and the centre too.", "The U lowers the filled states of the shell that it acts on and raises the empty ones, so these figures depend on its size.", "The shares of the highest filled and the lowest empty state are means over any states that are degenerate with them. Those within 0.3 eV can differ, since a flatter band nearby can outweigh that state.", "The rest of the states lies in shells that aren't named, such as most elements' outer s, or in no orbital, as between the atoms. Most metals' empty p shells aren't projected on, so their neighbours' counts and shares take in part of that weight.", "These states are calculated without spin–orbit coupling, which would split Ta 5d.", "The remaining notes are on the crystal's structure and ground state.", "The gap in r²SCAN+U may be too narrow, but a U on Mo or W can also open a gap in a crystal that is really a metal.", "r²SCAN+U can choose the wrong magnetic order, or give one to a crystal that really has none."], "caution": "The crystal's structure or ground state is in some doubt; see the notes after the results.", "values": {"filled_shells": {"Ta 5d": {"electrons_per_atom": 2.4, "centre_eV": -6.47, "lower_mark_eV": -7.7, "upper_mark_eV": -2.4}, "V 3d": {"electrons_per_atom": 3.4, "centre_eV": -1.42, "lower_mark_eV": -6.1, "upper_mark_eV": -0.1}, "Mo 4d": {"electrons_per_atom": 4.1, "centre_eV": -3.93, "lower_mark_eV": -7.4, "upper_mark_eV": -1.5}, "O 2p": {"electrons_per_atom": 5.0, "centre_eV": -5.4, "lower_mark_eV": -7.4, "upper_mark_eV": -3.5}}, "shares_within_0.3_eV_of_the_valence_band_top_percent": {"V 3d": 81, "O 2p": 12, "Mo 4d": 3, "Ta 5d": 2, "the rest": 1}, "shares_within_0.3_eV_of_the_conduction_band_bottom_percent": {"Ta 5d": 58, "Mo 4d": 13, "O 2p": 13, "V 3d": 11, "the rest": 5}, "shares_of_the_highest_filled_state_percent": {"V 3d": 81, "O 2p": 12, "Mo 4d": 3, "Ta 5d": 2, "the rest": 2}, "shares_of_the_lowest_empty_state_percent": {"Ta 5d": 55, "Mo 4d": 24, "O 2p": 11, "V 3d": 7, "the rest": 4}}, "structure": {"cell": {"a": 5.182, "c": 14.574}, "sites": [["Ta", "3a", 0, 0, 0], ["V", "3a", 0, 0, 0.1906], ["V", "3a", 0, 0, 0.6913], ["Mo", "3a", 0, 0, 0.5022], ["O", "9b", 0.0084, 0.7016, 0.0916], ["O", "9b", 0.0193, 0.3326, 0.5979]], "relaxed_in": "r²SCAN+U (U = 1 eV on V and 2.7 eV on Mo)", "starting_structure": "a calculated one from the Alexandria database"}, "ground_state": {"method": "r²SCAN+U", "program": "our DFT code", "energy_above_hull_meV_per_atom": 69, "magnetic_order": "antiferromagnetic", "kind_of_order_is_decided_in_this_method": false}, "notes_on_the_results": {"notes": ["The remaining notes are on the crystal's structure and ground state.", "The lowest calculated mixture of competing phases rests on the fitted energy of Mo, with which that metal's compounds are usually off by 0.1 eV for each of its atoms, and seldom by over 0.3. Alloys and other metal-rich compounds of Mo are left out in r²SCAN+U, and one of them might lower the mixture.", "The magnetic order is undecided, since the runs disagree on how the lowest states rank."]}, "run_times": {"this_property": ["Our DFT code, r²SCAN+U single point with density of states (20 atoms, 6×6×6 k-mesh, 13×13×13 k-mesh for the density of states, spin-polarised): 4.5 min on 16 vCPUs (AMD EPYC)."]}}